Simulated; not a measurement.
{"formula": "C10H14MnO9", "space_group": "P-1", "property": "band gap and magnetic moments under pressure", "method": {"name": "r²SCAN+rVV10, from cells of slightly less and more volume with the shape and atoms relaxed, at 0 K", "program": "dft", "known_error": "In our tests of r²SCAN on nine mostly stiff crystals without moments, the gap's dE/d ln V was on average 1.0 eV from the measured one and its dE/dP 7 meV per GPa, though a soft crystal's error per GPa can be many times that, and those tests say nothing of a magnet's slopes."}, "notes": ["Its molecules, chains or layers are only weakly bound to one another, so the modulus, and any slope per GPa, is rough.", "The remaining notes are on the crystal's structure and ground state.", "Without a U, the gap in r²SCAN+rVV10 of a compound with moments on an open d shell can be several times too narrow.", "r²SCAN+rVV10 can choose the wrong magnetic order, or give one to a crystal that really has none."], "values": {"gap_slope_with_pressure_meV_per_GPa": -168, "gap_slope_with_log_volume_eV": 3.6, "least_direct_gap_slope_with_log_volume_eV": 3.54, "log_moment_slope_with_log_volume": 0.01, "hydrostatic_bulk_modulus_GPa": 21.5}, "structure": {"cell": {"a": 4.747, "b": 5.528, "c": 22.382, "alpha": 86.47, "beta": 85.23, "gamma": 86.29}, "sites": [["Mn", "1a", 0, 0, 0], ["Mn", "1f", 0.5, 0, 0.5], ["H", "2i", 0.004, 0.5167, 0.3338], ["H", "2i", 0.0455, 0.3037, 0.5064], ["H", "2i", 0.1093, 0.8924, 0.8489], ["H", "2i", 0.0944, 0.9633, 0.4164], ["H", "2i", 0.1477, 0.2189, 0.7675], ["H", "2i", 0.148, 0.4803, 0.2318], ["H", "2i", 0.1557, 0.6041, 0.1183], ["H", "2i", 0.2323, 0.6225, 0.7099], ["H", "2i", 0.2233, 0.5295, 0.9574], ["H", "2i", 0.2886, 0.3937, 0.4574], ["H", "2i", 0.303, 0.7739, 0.172], ["H", "2i", 0.325, 0.7387, 0.4116], ["H", "2i", 0.432, 0.7335, 0.9611], ["H", "2i", 0.4651, 0.8036, 0.3136], ["C", "2i", 0.1088, 0.648, 0.6706], ["C", "2i", 0.278, 0.885, 0.8132], ["C", "2i", 0.3105, 0.6851, 0.6151], ["C", "2i", 0.2866, 0.1452, 0.2782], ["C", "2i", 0.3018, 0.0654, 0.7676], ["C", "2i", 0.3024, 0.3284, 0.2323], ["C", "2i", 0.3523, 0.6715, 0.1317], ["C", "2i", 0.479, 0.6892, 0.8131], ["C", "2i", 0.4738, 0.8466, 0.0828], ["C", "2i", 0.482, 0.9456, 0.2781], ["O", "2i", 0.0851, 0.1469, 0.3248], ["O", "2i", 0.2428, 0.8501, 0.5764], ["O", "2i", 0.2461, 0.3323, 0.4994], ["O", "2i", 0.253, 0.6726, 0.979], ["O", "2i", 0.2262, 0.8545, 0.4384], ["O", "2i", 0.2753, 0.1984, 0.9384], ["O", "2i", 0.3149, 0.0276, 0.0671], ["O", "2i", 0.4399, 0.5199, 0.8591], ["O", "2i", 0.4694, 0.4533, 0.3884]], "relaxed_in": "r²SCAN+rVV10", "starting_structure": "a measured one from the Crystallography Open Database"}, "ground_state": {"method": "r²SCAN+rVV10", "program": "dft", "energy_above_hull_meV_per_atom": 166, "band_gap_eV": 2.83, "magnetic_order": "antiferromagnetic"}, "notes_on_the_results": {"notes": ["With 2% less and more volume (steps of 0.02 in ln V), and the shape and atoms relaxed, in the same magnetic order, the pressure changes by +0.46 and −0.40 GPa, which is a bulk modulus of 21.5 GPa. Each 1% of volume changes a by 0.13%, b by 0.57% and c by 0.37%, and the angles too.", "The r²SCAN+rVV10 gap changes by −73 meV when squeezed and by +71 meV when stretched, so dE/d ln V is 3.60 eV and dE/dP is −167.8 meV per GPa.", "The least direct gap changes by −72 meV when squeezed and by +70 meV when stretched, so its dE/d ln V is 3.54 eV and its dE/dP is −164.7 meV per GPa.", "The integral of the spin density's size, which is 0.15 μB per atom, changes by −0.02% when squeezed and by +0.02% when stretched, so d ln m/d ln V is 0.01.", "The remaining notes are on the crystal's structure and ground state.", "Its volume ends 7% smaller than in the measured structure from which it began. The calculation leaves out thermal and zero-point expansion."]}, "run_times": {"this_property": ["r²SCAN+rVV10 relaxation in a fixed cell, 11 runs (136 atoms, 42 k-points, spin-polarised): from 2.9 min (5 steps) to 8.8 min (10 steps) on 16 vCPUs (AMD EPYC), summing to 61 min.", "r²SCAN+rVV10 single point with band energies, 3 runs (136 atoms, 42 k-points, bands at 41 k-points, spin-polarised): 1.8 to 2.5 min each on 16 vCPUs (AMD EPYC), summing to 6.3 min.", "Together these used 18 vCPU-hours."]}}